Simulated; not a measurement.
{"formula": "KCaCuCl4", "space_group": "P2_1/m", "property": "refractive index and optical absorption", "method": {"name": "r²SCAN+rVV10 by independent particles, moved to HSE06's gap, without excitons, local fields, phonons or spin–orbit coupling", "program": "dft", "known_error": "In our tests on 54 crystals with direct gaps over 1.2 eV, it missed the refractive index measured below the gap by 3% on average, while Abbe numbers were about a quarter too high, and absorption near the edge was often only half the measured."}, "notes": ["The onsets rest on HSE06's gap, which is too narrow in such halides, and leave out excitons, which lower a real edge and so take back part of that error. In our tests on five, that gap lay from 1.5 eV under the measured edge of absorption to 0.3 above it.", "The remaining notes are on the crystal's structure and ground state.", "r²SCAN binds monovalent Cu in halides too weakly against divalent Cu and the metal, by 0.3 to 0.5 eV for each Cu atom in our tests against measurement. So it makes the real CuCl, CuBr and CuI unstable, and halides with less Cu too stable.", "r²SCAN+rVV10 puts Cu's and Ag's filled d levels too high, so such a compound's gap is typically 1 to 2 eV too narrow, and can close."], "values": {"refractive_index_at_long_wavelengths": 1.73, "electronic_permittivity": 2.98, "refractive_index_at_589_nm": 1.75, "refractive_index_at_589_nm_by_polarisation": {"along b": 1.73, "at 31° from c": 1.75, "at 12° from a": 1.78}, "birefringence_at_long_wavelengths": 0.046, "birefringence_at_589_nm": 0.05, "abbe_number": 41, "onset_of_direct_absorption_at_1_per_μm_eV": 4.87, "onset_above_band_gap_eV": 0.39, "onset_of_direct_absorption_at_10_per_μm_eV": 5.82, "direct_absorption_at_589_nm_per_μm": 0, "efficiency_of_an_ideal_solar_cell_0.5_μm_thick_by_direct_absorption_percent": 0.0}, "structure": {"cell": {"a": 6.379, "b": 6.727, "c": 8.389, "beta": 108.98}, "sites": [["K", "2e", 0.2306, 0.25, 0.053], ["Ca", "2e", 0.2276, 0.25, 0.5562], ["Cu", "2e", 0.7657, 0.25, 0.6789], ["Cl", "2e", 0.5435, 0.25, 0.4056], ["Cl", "2e", 0.5733, 0.25, 0.861], ["Cl", "4f", 0.0198, 0.5077, 0.7175]], "relaxed_in": "r²SCAN+rVV10", "starting_structure": "a calculated one from the Alexandria database"}, "ground_state": {"method": "r²SCAN+rVV10", "program": "dft", "energy_above_hull_meV_per_atom": 44, "magnetic_order": "none"}, "notes_on_the_results": {"notes": ["Every transition is moved up by 1.36 eV, which makes the least direct gap 4.57 eV, as in HSE06. The band gap in HSE06 is 4.48 eV, and without phonons nothing is absorbed between the two.", "The transition across r²SCAN+rVV10's least direct gap, at Γ, is forbidden or nearly so: its Kane energy 2|p|²/m is under 0.01 eV. The first transition at that point whose mean Kane energy is 1 eV or more lies 2.67 eV higher.", "Some polarisation reaches 1 per μm at 4.83 eV, and at 5.15 eV all of them do, a spread of 0.32 eV. The first polarisation lies along b and the last nearly perpendicular to the bc plane, 90° apart.", "Up to 12 eV, the mean ε₂, smoothed by 0.1 eV, has peaks of 1.8 at 6.1 eV and 4.7 at 10.6 eV."]}, "run_times": {"this_property": ["HSE06 single point with band energies (14 atoms, 20 k-points, bands at 6 k-points): 30 s on 16 vCPUs (Intel Xeon).", "r²SCAN+rVV10 single point with independent-particle optics (14 atoms, 60 k-points, 139 bands, k·p interpolation between the k-points): 1.7 min on 4 vCPUs (Intel Xeon).", "r²SCAN+rVV10 single point with independent-particle optics (14 atoms, 60 k-points, 1 k-point for the optics, 38 empty bands): 54 s on 4 vCPUs (Intel Xeon).", "Together these used 18 vCPU-minutes."]}}